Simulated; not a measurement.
{"formula": "C4H10K2O12P4Zn2", "space_group": "P-1", "property": "band gap under pressure", "method": {"name": "r²SCAN+rVV10, from cells of slightly less and more volume with the shape and atoms relaxed, at 0 K", "program": "dft", "known_error": "In our tests of r²SCAN on nine mostly stiff crystals without moments, the gap's dE/d ln V was on average 1.0 eV from the measured one and its dE/dP 7 meV per GPa, though a soft crystal's error per GPa can be many times that."}, "notes": ["The remaining notes are on the crystal's structure and ground state.", "The gap in r²SCAN+rVV10 is typically 20 to 30% too narrow, by our tests."], "values": {"gap_slope_with_pressure_meV_per_GPa": 100, "gap_slope_with_log_volume_eV": -3.91, "least_direct_gap_slope_with_log_volume_eV": -3.91, "hydrostatic_bulk_modulus_GPa": 39.0}, "structure": {"cell": {"a": 8.146, "b": 9.09, "c": 10.141, "alpha": 88.69, "beta": 81.85, "gamma": 88.61}, "sites": [["K", "2i", 0.2406, 0.4303, 0.4112], ["K", "2i", 0.2438, 0.0605, 0.9143], ["Zn", "2i", 0.2376, 0.7915, 0.1642], ["Zn", "2i", 0.257, 0.7, 0.665], ["H", "2i", 0.0736, 0.3674, 0.0715], ["H", "2i", 0.0924, 0.1205, 0.5628], ["H", "2i", 0.123, 0.881, 0.4379], ["H", "2i", 0.1375, 0.6049, 0.9394], ["H", "2i", 0.2696, 0.2874, 0.6972], ["H", "2i", 0.2933, 0.1712, 0.1978], ["H", "2i", 0.3276, 0.4764, 0.0807], ["H", "2i", 0.352, 0.0411, 0.4255], ["H", "2i", 0.4006, 0.393, 0.9271], ["H", "2i", 0.4389, 0.9558, 0.6455], ["C", "2i", 0.0127, 0.9521, 0.438], ["C", "2i", 0.0219, 0.5474, 0.9368], ["C", "2i", 0.4393, 0.4372, 0.0171], ["C", "2i", 0.4738, 0.9902, 0.4315], ["P", "2i", 0.0304, 0.0614, 0.2858], ["P", "2i", 0.0432, 0.4408, 0.7875], ["P", "2i", 0.4717, 0.8009, 0.3836], ["P", "2i", 0.4747, 0.7129, 0.8943], ["O", "2i", 0.0868, 0.9596, 0.1673], ["O", "2i", 0.1046, 0.5394, 0.666], ["O", "2i", 0.1295, 0.6133, 0.2297], ["O", "2i", 0.1447, 0.8792, 0.7275], ["O", "2i", 0.155, 0.1824, 0.2939], ["O", "2i", 0.166, 0.3143, 0.8051], ["O", "2i", 0.3167, 0.7735, 0.9742], ["O", "2i", 0.3422, 0.7151, 0.4755], ["O", "2i", 0.3526, 0.2635, 0.6039], ["O", "2i", 0.3961, 0.1612, 0.12], ["O", "2i", 0.4435, 0.8012, 0.238], ["O", "2i", 0.4484, 0.6589, 0.7573]], "relaxed_in": "r²SCAN+rVV10", "starting_structure": "a measured one from the Crystallography Open Database"}, "ground_state": {"method": "r²SCAN+rVV10", "program": "dft", "energy_above_hull_meV_per_atom": 26, "band_gap_eV": 5.53, "magnetic_order": "none"}, "notes_on_the_results": {"notes": ["With 2% less and more volume (steps of 0.02 in ln V), and the shape and atoms relaxed, the pressure changes by +0.82 and −0.74 GPa, which is a bulk modulus of 39.0 GPa. Each 1% of volume changes a by 0.32%, b by 0.39% and c by 0.30%, and the angles too.", "The r²SCAN+rVV10 gap changes by +79 meV when squeezed and by −78 meV when stretched, so dE/d ln V is −3.91 eV and dE/dP is 100.3 meV per GPa.", "The gap stays direct, so the least direct gap has nearly the same slope."]}, "run_times": {"this_property": ["r²SCAN+rVV10 relaxation in a fixed cell, 9 runs (68 atoms, 48 k-points): from 31 s (3 steps) to 1.9 min (6 steps) on 16 vCPUs, summing to 12 min.", "r²SCAN+rVV10 single point with band energies, 3 runs (68 atoms, 18 k-points, bands at 64 k-points): 25 to 30 s each on 16 vCPUs (AMD EPYC), summing to 81 s.", "Together these used 3.5 vCPU-hours."]}}